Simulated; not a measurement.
{"formula": "Ba2BiPtO6", "space_group": "Fm-3m", "property": "band gap", "method": {"name": "HSE06, without phonons or spin–orbit coupling", "program": "dft", "known_error": "In our tests HSE06 left no gap in two magnets that are measured to have one of about 1 eV or more."}, "notes": ["The calculation keeps the crystal's symmetry, so it could miss a gap that needs orbitals or charges to order, or atoms to pair.", "Spin–orbit coupling, which is left out, can open a gap in a partly filled 4d or 5d shell.", "The remaining notes are on the crystal's structure and ground state.", "Without a U, r²SCAN can turn an insulating oxide or halide with moments into a metal.", "r²SCAN can give a metal moments that are too large, or that the real one lacks, and can choose the wrong order."], "caution": "Some of these results are doubtful; see the notes after them.", "structure": {"cell": {"a": 8.438}, "sites": [["Ba", "8c", 0.25, 0.25, 0.25], ["Bi", "4a", 0, 0, 0], ["Pt", "4b", 0.5, 0.5, 0.5], ["O", "24e", 0.2611, 0, 0]], "relaxed_in": "r²SCAN", "starting_structure": "a calculated one from the Open Quantum Materials Database"}, "values": {"band_gap_eV": 0.0}, "ground_state": {"method": "r²SCAN", "program": "dft", "energy_above_hull_meV_per_atom": 64, "band_gap_eV": 0.0, "band_gap_with_spin_orbit_eV": 0.0, "magnetic_order": "ferromagnetic"}, "notes_on_the_results": {"notes": ["Neither spin has a gap at the Fermi level in HSE06.", "The moments change markedly in HSE06: one on Pt is 0.01 μB, against 0.20 μB in r²SCAN.", "HSE06's run for the gap ends with other moments than the ground state's: the net moment per formula unit goes from 0.58 to 0.14 μB.", "The remaining notes are on the crystal's structure and ground state.", "Spin–orbit coupling takes the ground state's density of states at the Fermi level from 0.55 to 0.71 per eV per atom. So large a change may come from a sharp peak, and is then unreliable.", "Spin–orbit coupling takes the ground state's largest spin moment from 0.22 to 0.05 μB."]}, "run_times": {"this_property": ["HSE06 single point with band energies (10 atoms, 5×5×5 k-mesh, bands at 5 k-points, spin-polarised): 54 s on 16 vCPUs (AMD EPYC).", "PBEsol+U single point (10 atoms, 16 k-points, spin-polarised): 5 s on 4 vCPUs (AMD EPYC).", "HSE06 single point (10 atoms, 5×5×5 k-mesh, spin-polarised): 27 s on 16 vCPUs (AMD EPYC).", "Together these used 22 vCPU-minutes."]}}